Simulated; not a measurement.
{"formula": "TlCeIn2I6", "space_group": "R3", "property": "band gap", "method": {"name": "HSE06, without phonons or spin–orbit coupling", "program": "dft", "known_error": "We have no test on such magnets, and in our tests on 44 magnetic insulators of 3d metals HSE06 missed the measured gap by 0.7 eV on average."}, "notes": ["The least direct gap is taken within one spin.", "Spin–orbit coupling, which is left out, may narrow this gap.", "In our tests on 202 insulators with thallium, it took 0.15 eV off the gap in the median, and up to 1.0.", "Coordinates of k are in the reciprocal axes of the conventional cell.", "The remaining notes are on the crystal's structure and ground state.", "r²SCAN+U can choose the wrong magnetic order, or give one to a crystal that really has none."], "caution": "Some of these results are doubtful; see the notes after them.", "values": {"band_gap_eV": 3.0, "gap_type": "between opposite spins", "valence_top_at": "Γ", "conduction_bottom_at": "zone-boundary point k = (0.5, 0, 0.5)", "least_direct_gap_eV": 3.16, "least_direct_gap_at": "Γ", "band_gap_with_spin_orbit_eV": null, "sizes_of_the_largest_moments_within_atomic_spheres_μB": {"Ce": 1.01}}, "structure": {"cell": {"a": 8.672, "c": 22.238}, "sites": [["Tl", "3a", 0, 0, 0], ["Ce", "3a", 0, 0, 0.4907], ["In", "3a", 0, 0, 0.2923], ["In", "3a", 0, 0, 0.8032], ["I", "9b", 0.0062, 0.3849, 0.2326], ["I", "9b", 0.0486, 0.6668, 0.0674]], "relaxed_in": "r²SCAN+U (U = 1 eV on Ce)", "starting_structure": "a calculated one from the Alexandria database"}, "ground_state": {"method": "r²SCAN+U", "program": "dft", "energy_above_hull_meV_per_atom": 39, "band_gap_eV": 1.67, "band_gap_with_spin_orbit_eV": 1.61, "magnetic_order": "ferromagnetic", "kind_of_order_is_decided_in_this_method": false}, "notes_on_the_results": {"notes": ["The valence top is in the minority spin, and the conduction bottom in the other.", "HSE06's state is the lower of two that were found with the d or f orbitals filled differently, by 122 meV per atom.", "HSE06 with spin–orbit coupling isn't set up here for magnets. The change that the coupling makes in r²SCAN+U would leave a gap of 2.94 eV, but what it does to this partly filled shell there needn't hold in HSE06.", "The remaining notes are on the crystal's structure and ground state.", "The magnetic order is undecided, since the lowest states are too close to rank with confidence. The spins lie 8.7 Å or more apart and hardly couple, so they would be paramagnetic at all but the lowest temperatures."]}, "run_times": {"this_property": ["HSE06 single point with band energies, 2 runs (10 atoms, 16 k-points, bands at 2 k-points, spin-polarised): 2.3 to 11 min each on 16 vCPUs (Intel Xeon).", "PBEsol+U single point, 2 runs (10 atoms, 9 k-points, spin-polarised): 27 to 33 s each on 4 vCPUs (Intel Xeon).", "PBEsol+U search for the lowest filling of the orbitals (10 atoms, 9 k-points, spin-polarised, light settings): 83 s on 4 vCPUs (Intel Xeon).", "Together these used 3.8 vCPU-hours."]}}